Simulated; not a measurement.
{"material": "amorphous Ta₇₄Hf₂₀Ti₆ oxide", "family": "amorphous high-κ oxides", "design": {"base": "Ta", "second": "Ti", "second_percent": 6, "third": "Hf", "third_percent": 20, "fourth": null, "fourth_percent": 0, "nitrogen": 0}, "nominal_atomic_percent": {"Hf": 5.93, "O": 70.33, "Ta": 21.96, "Ti": 1.78}, "method": "The learned potential PET-MAD-S 1.6 cooled 6 melts of about 100 atoms (starting temperature 3800 to 4400 K) at 85 to 97 K/ps, with its pressure corrected to DFT's, to 45% of their starting temperature, and then to 300 K in a few ps. r²SCAN+rVV10 then relaxed each glass's atoms and volume at 0 K. Springs kept the hot anions from pairing. So fast a quench leaves more disorder than a real glass has, and the composition may really crystallise or unmix. VASP then calculated the cells in r²SCAN+rVV10 at one k-point, without spin. A cell counts as relaxed if no force is over 0.15 eV/Å. A learned potential proposes how the ions follow a strain or a field, and directions in which it slides are pinned. That can leave one cell's modulus a fifth too high. The moduli are Voigt's averages, an upper bound. Neighbours are counted within 1.32 times the cation's usual distance to its three nearest anions, and their means are over the cations. The mean bond length averages each kind of bond's median. The formation energy is from the elements' crystals and molecules, whose runs had their own cutoff and k-meshes, with no correction. The electrons' responses are plain r²SCAN's. The spectrum is of independent electrons on a finer mesh, with the empty bands raised by HSE06's shift. Tauc's line is fitted where α is 30,000 to 200,000 per cm, and no gap is given where it ends well below the cells' lowest transitions. The index is at 633 nm, from ε∞ in a finite field, with that spectrum's dispersion.", "check_against_measurements": {"summary": "Against measurements on dense films and bulk glasses of oxides and oxynitrides, this method's mean error, and its root-mean-square error in a change, were: density 1% low and 5% (45 cases); Young's modulus 18% low and 21% (29 cases); index 1% high and 3% (34 cases); dielectric constant κ 3% low and 37% (76 cases); Tauc gap 13% low and 23% (31 cases, and 1 with no value). Over amorphous materials of all sorts, they were 1% high and 2% for 50 bond lengths, and 1% high and 13% for 53 coordination numbers. No formation energy or thermal conductivity was compared.", "properties": {"density": {"bar": "met", "least_change_taken_as_resolved": "12%"}, "Young's modulus": {"bar": "missed, with an error in a change of 21% (23% among films), against a bar of 11% and 64% for predicting no change", "least_change_taken_as_resolved": "26%"}, "refractive index": {"bar": "missed, with an error in a change of 4.1% among films, against a bar of 3.5% and 19% for predicting no change", "least_change_taken_as_resolved": "7%"}, "dielectric constant κ": {"bar": "missed, with an error in a change of 37% (45% among films), against a bar of 15% and 90% for predicting no change", "least_change_taken_as_resolved": "57%"}, "Tauc gap": {"bar": "missed, with an error in a change of 23%, against a bar of 9% and 39% for predicting no change", "least_change_taken_as_resolved": "26%"}, "mean bond length": {"bar": "missed, with an error in a change of 2.7% among films, against a bar of 2% and 22% for predicting no change", "least_change_taken_as_resolved": "4%"}, "mean coordination number": {"bar": "missed, with an error in a change of 13% (15% among films), against a bar of 10% and 69% for predicting no change", "least_change_taken_as_resolved": "17%"}}}, "density_g_per_cm3": {"mean": 7.513, "standard_error": 0.107, "cells": 6}, "youngs_modulus_gpa": {"mean": 98.662, "standard_error": 7.039, "cells": 6}, "refractive_index": {"mean": 2.087, "standard_error": 0.028, "cells": 4}, "static_dielectric_constant": {"mean": 17.582, "standard_error": 1.312, "cells": 4}, "tauc_gap_ev": {"mean": 4.72, "standard_error": 0.086, "cells": 4}, "mean_coordination": {"mean": 5.732, "standard_error": 0.046, "cells": 6}, "mean_bond_length_angstrom": {"mean": 1.984, "standard_error": 0.004, "cells": 6}, "formation_energy_ev_per_atom": {"mean": -3.163, "standard_error": 0.008, "cells": 6}, "reuss_lower_bound_on_youngs_modulus_gpa": 89.399, "neighbours": {"Hf": {"O": {"number": 6.194, "median_distance_angstrom": 2.094}}, "O": {"Hf": {"number": 0.526, "median_distance_angstrom": 2.094}, "Ta": {"number": 1.757, "median_distance_angstrom": 1.957}, "Ti": {"number": 0.137, "median_distance_angstrom": 1.905}}, "Ta": {"O": {"number": 5.644, "median_distance_angstrom": 1.957}}, "Ti": {"O": {"number": 5.273, "median_distance_angstrom": 1.905}}}, "spectrum": {"note": "Near and below the gap it includes the defect states that so fast a quench leaves.", "photon_energy_ev": [3.7, 4.2, 4.7, 5.2, 5.7, 6.2, 6.7, 7.2, 7.7], "epsilon_2": [0.0, 0.0, 0.039, 0.556, 2.123, 4.054, 5.227, 5.339, 5.08]}, "notes_on_the_results": {"remarks": ["HSE06's highest filled and lowest empty levels at Γ, which may be a defect's, lie 4.75, 4.87, 4.90, 4.61 eV apart in the cells. It puts the six levels on each side of the gap 1.12 eV further apart, on average, than r²SCAN does.", "Tauc's line is fitted to the cells' mean r²SCAN spectrum of independent electrons, raised by that much, where α is 30,000 to 200,000 cm⁻¹. α first reaches 10,000 cm⁻¹ at 4.90 eV and 100,000 cm⁻¹ at 5.40 eV.", "The cells' own indices are 2.080, 2.094, 2.017, 2.155, and those cells' mean density is 7.529 g/cm³."]}, "run_times": ["melt and quench on the learned potential PET-MAD-S 1.6 (with VASP's single points, to correct its pressure), 6 runs (98 to 101 atoms): 6,433 to 8,288 s each on 4 vCPUs (AMD EPYC).", "r²SCAN+rVV10 relaxation in VASP, 6 runs (98 to 101 atoms): 455 to 1,977 s each on 16 vCPUs (AMD EPYC, Intel Xeon).", "r²SCAN response to a field in VASP, 4 runs (98 to 101 atoms): 1,579 to 2,398 s each on 16 vCPUs (AMD EPYC, Intel Xeon).", "r²SCAN+rVV10 force constants in VASP, 4 runs (98 to 101 atoms): 584 to 995 s each on 16 vCPUs (AMD EPYC, Intel Xeon).", "r²SCAN+rVV10 elastic constants in VASP, 6 runs (98 to 101 atoms): 808 to 2,617 s each on 16 vCPUs (AMD EPYC, Intel Xeon).", "HSE06 levels in VASP, 4 runs (98 to 101 atoms): 253 to 405 s each on 16 vCPUs (AMD EPYC).", "r²SCAN optical spectrum in VASP, 4 runs (98 to 101 atoms): 510 to 1,078 s each on 16 vCPUs (AMD EPYC, Intel Xeon)."]}